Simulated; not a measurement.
{"formula": "In4Se3", "space_group": "Pnnm", "property": "relaxed structure and ground state", "method": {"name": "r²SCAN+rVV10", "program": "dft", "in_general": "The crystal is relaxed with density functional theory in a plane-wave PAW code, using r²SCAN+rVV10, with spin. That is r²SCAN, a meta-GGA functional, with the nonlocal rVV10 term for dispersion forces. DFT starts from a learned potential's guess (PET-MAD or PET-OMat) where that lies near the starting structure, and from the starting structure too where the guess goes far. A few collinear magnetic orders are tried wherever a moment survives, and the relaxation keeps the starting symmetry unless such an order lowers it. All this is at 0 K, for perfectly ordered crystals, without zero-point energy, spin–orbit coupling or a Hubbard U."}, "structure": {"cell": {"a": 12.369, "b": 15.302, "c": 4.099}, "sites": [["In", "4g", 0.0251, 0.1865, 0], ["In", "4g", 0.1048, 0.4253, 0], ["In", "4g", 0.1434, 0.0327, 0], ["In", "4g", 0.1607, 0.7099, 0], ["Se", "4g", 0.3432, 0.4241, 0], ["Se", "4g", 0.3484, 0.0957, 0], ["Se", "4g", 0.3609, 0.7704, 0]], "relaxed_in": "r²SCAN+rVV10", "starting_structure": "a calculated one from the Materials Project", "before_relaxation": {"space_group": "Pnnm", "cell": {"a": 12.485, "b": 15.579, "c": 4.115}, "sites": [["In", "4g", 0.0263, 0.188, 0], ["In", "4g", 0.1069, 0.4247, 0], ["In", "4g", 0.1439, 0.0361, 0], ["In", "4g", 0.1603, 0.7108, 0], ["Se", "4g", 0.343, 0.4293, 0], ["Se", "4g", 0.3472, 0.0988, 0], ["Se", "4g", 0.3599, 0.7705, 0]]}}, "values": {"volume_Å3_per_atom": 27.7, "density_g_per_cm3": 5.96, "formation_energy_eV_per_atom": -0.552, "cohesive_energy_eV_per_atom": 3.22, "band_gap_eV": 0.41, "least_direct_gap_eV": 0.43, "magnetic_order": "none"}, "notes_on_the_results": {"notes": ["Relaxed In₄Se₃: space group Pnnm, 28 atoms in the primitive cell, 27.70 Å³ per atom, 5.96 g/cm³", "Neighbours: In1 has 2 In at 2.77 and 2.79 Å and 4 Se (2 at 2.80 and 2 at 3.48 Å) [InSe₄, flat, with angles of 72, 94, 97 and 168°]. In2 has 5 Se (1 at 2.95, 2 at 3.16 and 2 at 3.37 Å) and 1 In at 3.46 Å [2 more Se at 3.79 Å]. In3 and In4 have 3 Se at 2.64 to 2.71 Å and 1 In at 2.77 to 2.79 Å [InSe₃, with angles of 99, 102 and 105°]. Se1 has 5 In (2 at 2.64, 1 at 2.95 and 2 at 3.48 Å). Se2 has 5 In (2 at 2.70, 1 at 2.71 and 2 at 3.37 Å). Se3 has 5 In (1 at 2.64, 2 at 2.80 and 2 at 3.16 Å).", "Formation energy: −0.552 eV per atom, from fcc In (space group Fm-3m) and trigonal Se (space group P3_121).", "Magnetism: no moments survive from a start with parallel spins.", "Band gap (r²SCAN+rVV10): 0.41 eV, indirect, from Γ to a point near k = (0, 0.07, 0). At their nearest, the two edges' k-points lie 0.03 Å⁻¹ apart. The least direct gap is 0.43 eV, at a point near k = (0, 0.03, 0). Here k is in the reciprocal axes of the conventional cell."]}, "run_times": {"this_calculation": ["r²SCAN+rVV10 single point (28 atoms, 12 k-points, spin-polarised): 21 s on 16 vCPUs (AMD EPYC).", "r²SCAN+rVV10 relaxation, 2 runs (28 atoms): 22 s (60 k-points, 2 steps) and 31 s (24 k-points, 8 steps) on 16 vCPUs (AMD EPYC).", "r²SCAN+rVV10 single point with band energies, 3 runs (28 atoms, 32 k-points): from 14 s (bands at 7 k-points) to 41 s (bands at 70 k-points) on 16 vCPUs (AMD EPYC), summing to 81 s.", "r²SCAN+rVV10 single point with band energies (28 atoms, 32 k-points, bands at 7 k-points): 37 s on 4 vCPUs (AMD EPYC 9R45).", "Together these used 44 vCPU-minutes."]}}